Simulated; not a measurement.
{"formula": "LaAu5Ge2", "space_group": "Immm", "property": "plasma frequency and Fermi velocity", "method": {"name": "r²SCAN", "program": "The DFT code and BoltzTraP2 26.3.1", "known_error": "In our tests on 28 metals, its plasma frequencies missed the measured ones by 13% in the median and were mostly too high, most of all in the magnets Fe and FeSn, at 1.7 and 2.6 times the measured."}, "notes": ["BoltzTraP2 interpolated the bands from 200 irreducible k-points. The sums over the Fermi surface are at 300 K, without spin–orbit coupling. The plasma frequency is Drude's, unscreened. All electrons are taken to have one mean free path λ, which isn't calculated. Correlations that make electrons heavier are left out."], "structure": {"cell": {"a": 4.378, "b": 7.249, "c": 10.224}, "sites": [["La", "2a", 0, 0, 0], ["Au", "2d", 0.5, 0, 0.5], ["Au", "8l", 0, 0.1965, 0.3605], ["Ge", "4j", 0.5, 0, 0.251]], "relaxed_in": "r²SCAN", "starting_structure": "a calculated one from the Alexandria database"}, "values": {"plasma_frequency_eV": 4.57, "rms_fermi_velocity_1e5_m_per_s": 6.94, "resistivity_times_mean_free_path_1e-16_ohm_m2": 17.2, "lowest_plasma_frequency_eV": 4.35, "highest_plasma_frequency_eV": 4.94, "resistivity_times_mean_free_path_along_best_axis_1e-16_ohm_m2": 14.8, "resistivity_times_mean_free_path_along_worst_axis_1e-16_ohm_m2": 20.0}, "ground_state": {"method": "r²SCAN", "program": "dft", "energy_above_hull_meV_per_atom": 48, "magnetic_order": "none"}, "notes_on_the_results": {"notes": ["The plasma frequency is 4.94 eV along c, 4.39 along b and 4.35 along a, with a root mean square of 4.57. On their own k-mesh, these sums have 0.34 states per eV and atom at the Fermi level.", "The resistivity times λ is 14.8 × 10⁻¹⁶ Ω m² along c, 17.7 along a and 20.0 along b, with a harmonic mean of 17.2."]}, "run_times": {"this_property": ["r²SCAN single point with band energies (8 atoms, 288 k-points, bands at 98 k-points): 21 s on 4 vCPUs (AMD EPYC).", "r²SCAN single point with band energies, 2 runs (8 atoms, 288 k-points): 14 s (bands at 200 k-points) and 17 s (bands at 320 k-points) on 16 vCPUs (AMD EPYC).", "BoltzTraP2, band interpolation and Boltzmann transport, 2 runs (8 atoms, 4 bands): 7 s (98 irreducible k-points) and 7 s (200 irreducible k-points) on 4 vCPUs (AMD EPYC).", "Together these used 11 vCPU-minutes."]}}